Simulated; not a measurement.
{"fragment": "Ru(EtCp)(dmpd)", "formula": "RuC14H20", "abbreviations": {"dmpd": "2,4-dimethylpentadienyl, C7H11", "EtCp": "ethylcyclopentadienyl, C7H9"}, "face": "Ru(0001)", "about": "Part of a network of reactions for the thermal atomic layer deposition of Ru on itself. The slab was cut from the crystal at rev-vdW-DF2's lattice (a = 2.711, c = 4.276 Å), and is 6.4 Å thick, with its lowest 50% of atoms held. In rev-vdW-DF2's tests of this slab with Cl, CO and an adatom, a finer k-mesh than the energies' moved an energy of adsorption by up to 0.01 eV (0.5%), a wider cell (where the site was the same) by 0.01 eV (0.6%), and more held layers by 0.07 eV (3.3%), where the percentages are of those energies' mean size.", "method": "Plane-wave PAW DFT. rev-vdW-DF2 made the structures and vibrations, from starts that learned potentials proposed, and r²SCAN+rVV10, optB88-vdW and RPBE are single points on those structures. optB88-vdW is close kin to rev-vdW-DF2, so their agreement shows little, and RPBE has no dispersion, so it binds large fragments too weakly. A star marks what is adsorbed. Each fragment is alone in its cell on a clean face, where a film that grows is crowded and rough. Energies are electronic, with no zero-point energy unless they say so. The slab is Ru100, with its lowest 50 atoms held, in a cell of 1.59 nm² by 27.5 Å, with a dipole correction. Its k-mesh is 2×2 shifted for structures and 3×3 shifted for energies, which are extrapolated from a Gaussian smearing of 0.2 eV. Each energy had a search for lower electronic states. rev-vdW-DF2's also tested for a magnet, and the other methods have spin only where it found one. Free molecules and solids were relaxed in rev-vdW-DF2 too, in cells and meshes of their own, and each method has one cutoff for them and the slab. Atoms count as bonded within 1.22 times the sum of their covalent radii plus 0.1 Å, and hollows of different stacking aren't told apart. Wavenumbers are with the slab held still, so by the reduced mass the stretch of a bond to one of its atoms is too low, by up to about half where that atom is much the lighter.", "search": "The learned potential PET-MAD relaxed 64 starts, which were made by bringing the free molecule down onto the face, so a form that lies behind a barrier isn't among them. It then tried 32 changes to the lowest. Another learned potential relaxed 96 more starts. DFT relaxed 4 of the proposed structures. Its metal stayed off the slab. ", "known_errors": ["Against 9 binding energies of H, O and small molecules on Ru, Rh and Ir, derived from measurements, the mean absolute error was 0.33 eV (29% of the mean size) in rev-vdW-DF2, 0.49 (43%) in r²SCAN+rVV10, 0.33 (29%) in optB88-vdW and 0.29 (25%) in RPBE. In rev-vdW-DF2, all of them were too strong. RPBE's error is mostly that of NH₃ and two alkanes, which it binds too weakly or not at all. In rev-vdW-DF2, 7 differences between them of over 0.2 eV (0.61 on average) were 25% off, and 100% had the right sign. So rev-vdW-DF2 missed our pass mark (0.2 eV and 25%, with differences under 50% off and 85% right in sign). Trends between faces are barely tested. No measured case had a halogen, a precursor or a large ligand, or was on Mo or a compound.", "In all 26 whole reactions that were checked against tabulated enthalpies (of metal halides, carbonyls and RuO₄), all four methods put the way from the gaseous precursor to the film too far uphill, by a mean 1.6 to 1.9 eV a molecule (47% to 57% of the mean size). Their spread doesn't show this error, and how it's shared among the steps is unknown.", "A random 75 early fragments were searched again, about three times as hard and from another seed. In rev-vdW-DF2 that found a state over 0.1 eV lower (3% of a mean formation energy) in 6 of them, by at most 0.8 eV. The larger ones among them had had about 50 to 65 starts on PET-MAD, where later ones have 112."], "adsorption_energy_eV": {"reaction": "Ru(EtCp)(dmpd)(g) → Ru(EtCp)(dmpd)*", "rev-vdW-DF2": -1.49, "r²SCAN+rVV10": -1.93, "optB88-vdW": -1.49, "RPBE": 0.62, "range": "2.55 eV, 184% of their mean size (0.44 eV without RPBE)", "signs": "differ, but only by RPBE's"}, "formation_energy_eV": {"reaction": "Ru(solid) + 14 CH4(g) → Ru(EtCp)(dmpd)* + 18 H2(g)", "rev-vdW-DF2": 12.64, "r²SCAN+rVV10": 13.86, "optB88-vdW": 12.59, "RPBE": 16.76, "range": "4.17 eV, 30% of their mean size (1.27 eV without RPBE)", "signs": "agree"}, "desorption": {"about": "Whole, by detailed balance with an ideal gas, assuming that every collision sticks with no barrier, on 15 sites a nm². It may react sooner. The adsorbate's atoms vibrate harmonically on a rigid slab, with imaginary modes and those under 50 cm⁻¹ raised to that, which understates the entropy of what is loosely bound.", "°C": [200, 300, 400], "rev-vdW-DF2_zero_point_change_on_adsorbing_eV": -0.1, "free_energy_of_adsorption_at_10_Pa_eV": {"rev-vdW-DF2": [-0.23, 0.05, 0.31], "r²SCAN+rVV10": [-0.67, -0.39, -0.12], "optB88-vdW": [-0.23, 0.05, 0.31]}, "log10_rate_constant_per_s": {"rev-vdW-DF2": [1.3, 4.0, 6.0], "r²SCAN+rVV10": [-3.4, 0.2, 2.7], "optB88-vdW": [1.3, 4.0, 6.0], "range": [4.7, 3.8, 3.3]}, "unbound_at_this_structure_or_too_weakly_bound_for_a_rate_in": ["RPBE"]}, "in_rev-vdW-DF2": {"bonded": "C to 1 Ru (×2)", "bonds_to_the_slab_Å": {"C2–Ru(s)": [2.49], "C13–Ru(s)": [2.53]}, "own_bonds_Å": {"Ru1–C2": 2.2, "Ru1–C5": 2.17, "C2–C5": 1.44, "C5–C6": 1.5, "Ru1–C10": 2.25, "C5–C10": 1.45, "Ru1–C12": 2.17, "C10–C12": 1.45, "Ru1–C13": 2.19, "C12–C13": 1.43, "C12–C16": 1.5, "C20–C24": 1.53, "Ru1–C27": 2.22, "C24–C27": 1.5, "Ru1–C28": 2.22, "C27–C28": 1.44, "Ru1–C30": 2.2, "C28–C30": 1.43, "Ru1–C32": 2.18, "C30–C32": 1.44, "Ru1–C34": 2.19, "C27–C34": 1.43, "C32–C34": 1.44}, "bader_charge_e": 0.1, "bader_charges_e": {"Ru1": 0.69, "C2": -0.23, "C5": -0.08, "C6": 0.02, "C10": -0.16, "C12": -0.08, "C13": -0.22, "C16": 0.02, "C20": 0.04, "C24": 0.08, "C27": -0.07, "C28": -0.11, "C30": -0.09, "C32": -0.11, "C34": -0.11}, "work_function_eV": {"clean": 5.29, "with_it": 3.75}, "d_band_centre_of_the_bonded_atoms_when_clean_eV": -1.46, "largest_move_of_a_slab_atom_Å": 0.06, "wavenumbers_cm-1": "7i 28 40 52 61 65 72 87 110 125 129 149 161 206 213 233 251 260 310 329 333 354 370 377 408 420 431 461 467 496 573 576 592 671 773 793 798 805 808 812 831 842 862 866 872 879 892 920 933 962 964 971 986 995 1001 1011 1026 1032 1036 1048 1161 1201 1214 1224 1251 1293 1301 1302 1336 1350 1354 1362 1366 1367 1375 1383 1386 1409 1413 1414 1424 1435 1447 1448 1466 2648 2652 2673 2706 2941 2946 2966 2969 2975 3014 3021 3029 3030 3056 3069 3070 3122 3127 3136 3145", "poses_and_their_eV_above_it_on_the_structures_mesh": [["C to 1 Ru (×2)", 0.0], ["C to 1 Ru (×3)", 0.01], ["C to 1 Ru (×3)", 0.03]], "structure_Å": "Ru1 0.00 0.00 4.11; C2 0.37 1.46 2.51; H3 -0.55 1.29 1.89; H4 0.50 2.51 2.80; C5 1.51 0.60 2.67; C6 2.83 1.21 3.05; H7 3.45 0.52 3.63; H8 3.44 1.49 2.15; H9 2.69 2.15 3.60; C10 1.43 -0.84 2.60; H11 2.35 -1.37 2.88; C12 0.22 -1.63 2.70; C13 -1.10 -1.07 2.55; H14 -1.40 -0.21 1.89; H15 -1.94 -1.70 2.84; C16 0.35 -3.08 3.09; H17 0.40 -3.75 2.20; H18 -0.52 -3.41 3.67; H19 1.27 -3.27 3.66; C20 -1.34 3.56 6.81; H21 -2.26 3.08 7.19; H22 -0.57 3.47 7.59; H23 -1.55 4.62 6.65; C24 -0.88 2.89 5.50; H25 -1.66 3.01 4.73; H26 0.01 3.41 5.13; C27 -0.59 1.44 5.70; C28 0.68 0.86 6.04; H29 1.61 1.42 6.16; C30 0.53 -0.55 6.17; H31 1.31 -1.26 6.44; C32 -0.85 -0.87 5.92; H33 -1.30 -1.85 5.96; C34 -1.54 0.37 5.63; H35 -2.59 0.47 5.38; Ru(s) 0.23 1.45 0.03; Ru(s) -1.16 -0.96 0.03"}, "run_times": ["a search for a fragment's poses with the learned potential PET-MAD (135 atoms): 786 s on 16 vCPUs (AMD EPYC).", "relaxations with a learned potential, and not DFT (135 atoms): 28 s on one shared H100.", "rev-vdW-DF2 relaxation of a slab, 6 runs (100 to 135 atoms): 82 to 1,593 s each on 16 vCPUs (AMD EPYC).", "rev-vdW-DF2 single point on a slab, with a search for lower electronic states, 4 runs (100 to 135 atoms): 43 to 1,062 s each on 16 vCPUs (AMD EPYC).", "r²SCAN+rVV10 single point on a slab, with a search for lower electronic states, 2 runs (100 to 135 atoms): 330 to 423 s each on 16 vCPUs (AMD EPYC).", "optB88-vdW single point on a slab, with a search for lower electronic states, 2 runs (100 to 135 atoms): 94 to 146 s each on 16 vCPUs (AMD EPYC).", "RPBE single point on a slab, with a search for lower electronic states, 2 runs (100 to 135 atoms): 73 to 117 s each on 16 vCPUs (AMD EPYC).", "rev-vdW-DF2 force constants of an adsorbate by finite differences in the DFT code, 6 runs (135 atoms): 1,082 to 1,626 s each on 16 vCPUs (AMD EPYC)."]}